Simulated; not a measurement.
{"material": "amorphous SiO₂/largely crystalline HfO₂ with an oxide layer of 50% Eu and 50% Rb", "family": "dipole layers between amorphous silica and largely crystalline hafnia", "design": {"dopant": "Eu", "codopant": "Rb", "share": 50}, "added_cations_1e14_per_cm2": {"Eu": 3.63, "Rb": 3.63}, "method": "Learned potentials made this structure. NEP89 quenched the two films, and PET-MAD relaxed them, and then, with every mass set to 25 u, melted the middle of the stack at 5000 K, held it at 3200 K for 4.5 ps, cooled it to 1400 K in 9 ps and then to 100 K, and relaxed it. r²SCAN in VASP at 420 eV (PAW, Γ point, dipole correction) then relaxed it for up to 12 steps, towards 0.12 eV/Å. Atoms tagged 0 stayed where the potentials put them, and those tagged 2 moved as one body. A threshold shift is the vacuum step of a blank, which is the same stack with a layer of HfO₂, less this stack's. The learned potential is poor for open 4f shells, so it melted Y in place of Eu, and only the DFT relaxation tells the two apart. There Eu is trivalent, with its 4f electrons held in the core, so their levels are left out of the gap. Our DFT code has no PAW file of Eu, Gd or Yb with 4f in the core, so VASP calculated these cells. The undoped ones are our DFT code's.", "check_against_measurements": "This method missed its check: for six elements, differences between mean shifts were 0.32 V off, where 0.25 was allowed and predicting no change gives 0.44. That supports a large change's direction, and not its size. The other quantities are unchecked. No measured shift was compared for Eu. No measured shift was compared for Rb.", "limits": "There is no silicon channel, gate metal or fixed charge, and the layer was put at the interface by hand. The potentials have no explicit long-range electrostatics. PET-MAD's energies favour large dipoles more than r²SCAN's do, so it probably exaggerates differences between layers. The slab's free faces can set its gap. The melt's height is fixed by an assumed volume for each oxide, which the added thickness mostly repeats.", "note": "This is one small glass. Its step scatters from glass to glass by 0.6 to 1.2 V, depending on the layer, so only the mean of many is a prediction. A state's shares are of its weight inside VASP's PAW spheres, and another division would give other shares.", "zero_of_the_shifts": "The blank only adds HfO₂ to HfO₂, which should shift nothing, yet its vacuum step lies 0.26 ± 0.05 V from that of the stack with no layer, for an unknown cause. So the zero of these shifts is unsure by about that much, and those from the blank were mostly more negative than the measured ones.", "threshold_shift_of_all_cells_V": {"mean": -1.35, "standard_error": 0.097, "cells": 124, "mean_from_the_stack_with_no_layer": -1.085}, "r2SCAN": {"vacuum_step_hafnia_less_silica_eV": -0.393, "slab_gap_eV": 3.345, "highest_filled_state_shares": {"Si": 0.02, "O": 0.95, "Hf": 0.0, "Eu": 0.0, "Rb": 0.03}, "lowest_empty_state_shares": {"Si": 0.0, "O": 0.22, "Hf": 0.69, "Eu": 0.08, "Rb": 0.0}, "threshold_shift_V": -0.003, "largest_force_left_eV_per_angstrom": 0.183, "dopants": {"Eu": {"effective_coordination_number": 5.93, "oxygen_bond_angstrom": 2.369, "share_of_its_oxygens_on_Si": 0.29, "share_of_its_oxygens_on_Hf": 0.81}, "Rb": {"effective_coordination_number": 7.19, "oxygen_bond_angstrom": 2.864, "share_of_its_oxygens_on_Si": 0.85, "share_of_its_oxygens_on_Hf": 0.27}}, "Si_O_Si_bridges": 42, "oxygens_on_one_Si": 12, "O_O_bonds": 0}, "structure_from_the_learned_potentials": {"cell_angstrom": [10.5, 10.5, 30.0], "elements": "Si O O Si Si Si Si O O Si Si O Si O O O O O O Si O O Si O O O O Si O Si O Si O O O O O O Si O O O Si O Si O Si Si O Si O Si Si O O Si O O O O O O O Si O Si O O O O O O O O O O Hf O O O O O O Hf Hf O Hf Hf Hf Hf O Hf O O Hf Hf Hf O O O O O O Hf Hf O O O O O O O Hf O O Hf O O O O O Hf O Hf O O O O O O O Hf O Hf O Hf Hf O O O Hf O Hf Hf O O Eu Rb Rb Rb Rb O O O O Eu O Eu O Eu", "tags": "1110011111001010100011011001101010001010101110000111001010011011011101011112112112111111121112112111212211211121221112212111221212211211211122111111111111111111", "positions_angstrom": [[8.817, 1.121, 13.775], [4.564, 4.826, 10.469], [2.002, 8.829, 11.347], [3.596, 3.694, 6.535], [5.059, 10.08, 8.355], [9.932, 5.68, 12.08], [1.306, 7.764, 15.558], [8.929, 0.677, 12.2], [10.0, 2.306, 14.05], [0.994, 8.281, 12.489], [6.963, 6.134, 8.122], [6.933, 4.547, 8.413], [9.373, 10.012, 11.082], [4.485, 0.013, 5.144], [3.76, 5.512, 12.871], [4.47, 0.942, 7.659], [1.636, 3.565, 14.468], [0.477, 1.61, 7.802], [4.698, 9.013, 7.207], [1.615, 8.083, 6.994], [2.282, 5.861, 10.484], [10.469, 5.96, 9.19], [4.222, 6.594, 6.488], [0.208, 4.498, 11.305], [8.052, 3.556, 10.72], [10.227, 4.294, 7.144], [6.672, 10.283, 8.521], [3.57, 9.09, 11.035], [4.282, 2.436, 12.995], [5.058, 1.201, 6.141], [1.812, 1.535, 12.679], [3.952, 9.093, 5.743], [3.811, 10.461, 11.978], [4.401, 7.62, 5.207], [2.312, 8.982, 5.784], [0.42, 6.954, 6.921], [1.367, 8.509, 14.062], [8.428, 6.353, 7.42], [4.363, 3.403, 9.651], [5.656, 6.439, 7.23], [10.185, 9.12, 12.149], [4.059, 3.789, 8.082], [3.338, 1.609, 12.015], [3.398, 2.325, 10.519], [7.301, 3.294, 9.391], [4.502, 2.638, 5.691], [7.608, 0.792, 7.622], [0.862, 3.185, 7.619], [8.03, 2.126, 8.494], [7.566, 7.532, 10.939], [1.367, 1.043, 15.347], [1.005, 5.01, 9.999], [9.959, 5.845, 7.66], [2.048, 3.235, 6.519], [10.068, 0.03, 9.712], [10.395, 0.1, 8.056], [6.931, 7.028, 9.5], [1.39, 3.783, 9.046], [3.802, 5.15, 5.886], [4.248, 9.643, 9.673], [4.126, 7.559, 11.232], [8.996, 0.065, 7.193], [1.084, 6.117, 15.495], [3.678, 5.934, 11.318], [0.916, 9.347, 7.795], [1.175, 2.067, 14.073], [5.785, 2.642, 9.673], [6.679, 7.578, 12.235], [6.688, 1.162, 6.306], [0.636, 6.729, 12.442], [2.917, 7.122, 7.402], [8.819, 6.513, 11.284], [3.54, 10.304, 20.785], [1.276, 0.955, 20.787], [9.155, 7.461, 20.986], [6.791, 0.352, 24.856], [6.237, 1.889, 15.897], [7.914, 9.022, 18.232], [8.721, 6.128, 23.215], [6.909, 1.616, 20.037], [0.915, 8.747, 20.186], [9.985, 4.088, 22.474], [4.018, 5.01, 19.745], [6.212, 8.767, 17.356], [7.546, 3.08, 18.906], [4.507, 5.46, 16.319], [1.873, 10.309, 19.316], [5.855, 5.716, 20.059], [0.136, 2.477, 21.424], [5.319, 5.928, 23.725], [9.506, 3.096, 19.636], [5.714, 2.356, 21.784], [0.236, 6.039, 18.883], [3.632, 9.52, 23.683], [4.457, 8.705, 20.062], [10.358, 6.079, 21.933], [7.658, 7.706, 22.509], [4.03, 2.541, 20.578], [6.199, 3.805, 15.222], [5.71, 2.912, 17.818], [6.703, 4.93, 24.699], [8.624, 5.155, 16.091], [0.423, 7.629, 22.979], [5.551, 9.971, 23.665], [0.532, 4.172, 18.562], [6.458, 8.496, 20.933], [7.465, 2.795, 22.766], [6.34, 6.144, 21.955], [4.21, 2.035, 15.771], [3.773, 7.496, 21.466], [2.043, 2.592, 22.6], [1.444, 3.685, 20.276], [2.795, 0.663, 22.428], [6.117, 7.999, 23.836], [9.391, 5.124, 13.488], [6.619, 5.347, 16.489], [7.109, 5.163, 18.464], [6.437, 0.384, 22.048], [4.677, 4.215, 22.702], [6.605, 7.287, 16.069], [3.565, 6.66, 24.227], [2.955, 4.144, 21.668], [9.195, 10.128, 20.247], [9.993, 1.172, 16.568], [8.6, 9.386, 23.127], [9.944, 0.92, 22.571], [0.359, 0.113, 17.956], [8.956, 2.516, 24.805], [0.155, 8.264, 16.554], [1.892, 5.754, 22.193], [4.512, 1.406, 23.252], [7.271, 10.16, 20.073], [8.04, 1.812, 17.172], [8.233, 1.044, 23.686], [10.46, 3.176, 16.801], [10.265, 9.432, 21.839], [8.358, 4.171, 23.9], [5.591, 9.981, 18.894], [5.24, 7.257, 18.615], [6.484, 3.904, 20.5], [2.515, 7.787, 22.983], [1.51, 9.718, 22.732], [3.854, 3.006, 18.603], [10.287, 4.619, 15.187], [2.423, 4.226, 17.8], [3.075, 8.801, 18.571], [3.282, 0.177, 16.313], [8.603, 7.938, 14.346], [4.759, 7.913, 14.0], [6.378, 0.799, 11.504], [6.691, 4.616, 12.572], [8.131, 9.078, 10.648], [7.323, 1.594, 14.146], [9.23, 0.116, 14.999], [2.812, 8.081, 16.104], [3.882, 4.006, 14.547], [2.97, 1.244, 18.192], [3.227, 6.448, 17.68], [5.565, 10.254, 16.133], [9.929, 8.18, 18.665]]}, "structure_after_r2SCAN": {"cell_angstrom": [10.5, 10.5, 30.0], "elements": "Si O O Si Si Si Si O O Si Si O Si O O O O O O Si O O Si O O O O Si O Si O Si O O O O O O Si O O O Si O Si O Si Si O Si O Si Si O O Si O O O O O O O Si O Si O O O O O O O O O O Hf O O O O O O Hf Hf O Hf Hf Hf Hf O Hf O O Hf Hf Hf O O O O O O Hf Hf O O O O O O O Hf O O Hf O O O O O Hf O Hf O O O O O O O Hf O Hf O Hf Hf O O O Hf O Hf Hf O O Eu Rb Rb Rb Rb O O O O Eu O Eu O Eu", "tags": "1110011111001010100011011001101010001010101110000111001010011011011101011112112112111111121112112111212211211121221112212111221212211211211122111111111111111111", "positions_angstrom": [[8.79, 1.314, 13.612], [4.587, 4.896, 10.412], [1.905, 8.833, 11.008], [3.596, 3.694, 6.535], [5.059, 10.08, 8.355], [9.826, 5.735, 11.958], [1.34, 7.854, 15.269], [8.842, 0.809, 12.059], [9.976, 2.485, 13.862], [0.982, 8.366, 12.257], [6.963, 6.134, 8.122], [6.933, 4.547, 8.413], [9.368, 10.124, 11.028], [4.485, 0.013, 5.144], [3.773, 5.556, 12.816], [4.47, 0.942, 7.659], [1.59, 3.715, 14.225], [0.477, 1.61, 7.802], [4.698, 9.013, 7.207], [1.615, 8.083, 6.994], [2.275, 5.85, 10.459], [10.466, 5.965, 9.189], [4.222, 6.594, 6.488], [0.18, 4.528, 11.301], [8.159, 3.62, 10.679], [10.227, 4.294, 7.144], [6.672, 10.283, 8.521], [3.492, 9.11, 10.958], [4.095, 2.294, 13.19], [5.058, 1.201, 6.141], [1.667, 1.644, 12.426], [3.952, 9.093, 5.743], [3.653, 10.45, 11.949], [4.401, 7.62, 5.207], [2.312, 8.982, 5.784], [0.42, 6.954, 6.921], [1.579, 8.516, 13.755], [8.428, 6.353, 7.42], [4.409, 3.443, 9.647], [5.656, 6.439, 7.23], [10.241, 9.351, 12.132], [4.059, 3.789, 8.082], [3.263, 1.616, 12.004], [3.474, 2.389, 10.558], [7.35, 3.311, 9.394], [4.502, 2.638, 5.691], [7.608, 0.792, 7.622], [0.862, 3.185, 7.619], [8.03, 2.126, 8.494], [7.516, 7.627, 10.844], [1.408, 1.205, 15.106], [0.994, 5.006, 9.995], [9.959, 5.845, 7.66], [2.048, 3.235, 6.519], [10.095, 0.101, 9.682], [10.395, 0.1, 8.056], [6.865, 7.111, 9.43], [1.39, 3.783, 9.046], [3.802, 5.15, 5.886], [4.283, 9.678, 9.681], [4.053, 7.597, 11.214], [8.996, 0.065, 7.193], [1.103, 6.209, 15.214], [3.67, 5.969, 11.269], [0.916, 9.347, 7.795], [1.143, 2.216, 13.842], [5.835, 2.689, 9.736], [6.609, 7.774, 12.118], [6.688, 1.162, 6.306], [0.478, 6.862, 12.215], [2.917, 7.122, 7.402], [8.673, 6.51, 11.167], [3.706, 10.628, 20.466], [1.422, 1.252, 20.486], [9.342, 7.707, 20.63], [7.002, 0.702, 24.511], [6.396, 2.169, 15.78], [8.067, 9.392, 17.878], [8.931, 6.478, 22.871], [7.161, 1.998, 19.713], [1.129, 8.971, 19.921], [10.196, 4.438, 22.13], [4.176, 5.307, 19.444], [6.356, 9.041, 17.063], [7.803, 3.524, 18.673], [4.612, 5.744, 16.207], [2.02, 10.57, 19.071], [6.0, 6.05, 19.789], [0.392, 2.835, 21.14], [5.529, 6.278, 23.381], [9.751, 3.476, 19.354], [5.923, 2.702, 21.435], [0.764, 6.332, 18.354], [3.842, 9.869, 23.339], [4.708, 9.092, 19.766], [10.564, 6.423, 21.64], [7.868, 8.056, 22.165], [4.287, 2.852, 20.206], [6.219, 4.023, 15.01], [6.052, 3.473, 17.551], [6.914, 5.279, 24.355], [8.678, 5.09, 16.057], [0.634, 7.979, 22.635], [5.762, 10.32, 23.321], [0.791, 4.404, 18.22], [6.678, 8.901, 20.614], [7.675, 3.144, 22.422], [6.55, 6.525, 21.635], [4.349, 2.38, 16.088], [3.996, 7.834, 21.112], [2.253, 2.941, 22.256], [1.689, 3.984, 19.931], [3.006, 1.013, 22.084], [6.327, 8.349, 23.491], [9.296, 5.268, 13.4], [6.672, 5.524, 16.346], [7.336, 5.636, 18.3], [6.647, 0.734, 21.704], [4.887, 4.565, 22.358], [6.76, 7.472, 15.908], [3.775, 7.01, 23.883], [3.187, 4.497, 21.282], [9.403, 10.396, 19.915], [10.085, 1.309, 16.348], [8.81, 9.735, 22.782], [10.154, 1.27, 22.226], [0.534, 0.195, 17.65], [9.166, 2.865, 24.46], [0.114, 8.419, 16.122], [2.102, 6.104, 21.849], [4.722, 1.756, 22.908], [7.484, 10.544, 19.705], [8.168, 2.026, 16.945], [8.444, 1.394, 23.342], [10.632, 3.275, 16.59], [10.479, 9.786, 21.529], [8.568, 4.521, 23.556], [5.792, 10.364, 18.57], [5.395, 7.613, 18.399], [6.72, 4.272, 20.234], [2.725, 8.137, 22.639], [1.72, 10.068, 22.387], [4.067, 3.2, 18.142], [10.294, 4.709, 14.996], [2.632, 4.368, 17.39], [3.329, 9.233, 18.215], [3.357, 0.322, 16.165], [8.618, 8.142, 14.11], [4.746, 7.989, 13.934], [6.26, 0.689, 11.52], [6.65, 4.682, 12.433], [8.197, 9.117, 10.571], [7.317, 1.824, 13.979], [9.231, 0.304, 14.818], [2.78, 8.218, 15.929], [3.807, 4.209, 14.612], [2.987, 1.534, 18.01], [3.234, 6.737, 17.623], [5.669, 10.501, 15.832], [10.075, 8.441, 18.334]]}, "run_times": ["melt and quench of 2 cells with the learned potential PET-MAD, 64 runs (160 atoms): 1,997 to 6,272 s each on 4 vCPUs (AMD EPYC, Intel Xeon).", "r²SCAN relaxation in VASP, 124 runs (160 atoms): 859 to 5,820 s each on 16 vCPUs (AMD EPYC, Intel Xeon).", "HSE06 single point in VASP, 4 runs (160 atoms): 1,174 to 1,704 s each on 16 vCPUs (AMD EPYC).", "r²SCAN relaxation in VASP, with no result as it passed its time limit: 24,004 s on 16 vCPUs (AMD EPYC)."]}